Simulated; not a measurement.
{"film": "amorphous InGaZnO₄", "defect": "one added H", "method": "Plane-wave PAW DFT in VASP 6.6.1, with the potentials In_d, Ga_d_GW, Zn, O and H, at 450 eV, in a periodic amorphous cell of about 72 metal atoms, made self-consistent at the one k-point (¼, ¼, ¼). Each run begins with a rough one in PBEsol, which in a charged cell gives a BRMIX warning, as it starts from neutral atoms. Every run is a single point at a structure that r²SCAN relaxed in our DFT code, in a cell that a learned potential had quenched. A defect's structure is a minimum from a search about one site. It needn't be the lowest there, nor its charge the stable one. The cell has one defect for about 100 O, and a uniform background cancels any charge. Its O are matched to the perfect film's by the least movement, which also names any vacant site, and a distance from the defect is from the nearest of that site and its H. r²SCAN and LAK are meta-GGAs, and HSE06 is a screened hybrid. A quadrupole coupling, as NMR sees it, is C_Q = eQV_zz/h, where V_zz is the largest principal value in size of the electric field gradient at the nucleus, with the atoms at rest and no spin. η is that tensor's asymmetry, from 0 to 1, and near 1 the sign of C_Q means little. Q is 2.85783 for ²H, −25.58 for ¹⁷O, 772 for ¹¹⁵In, 107 for ⁷¹Ga and 122 for ⁶⁷Zn, in mb (Pyykkö, Mol. Phys. 116, 1328, 2018), the last good to 8%. The cores are frozen, so their polarisation is left out. The atoms described are any H, any hydroxyl's O, the nearest metal to any H on metal and, where electrons are trapped, the nearby metal or pair of metals whose spheres gain most s electrons in r²SCAN. Beside an H, those must also match the metals that hold the electrons in our DFT code. If that leaves no O or no metal, the most changed one is added, which is that within 4 Å whose 1s level the defect moves most, up or down. In, Ga and Zn count as bonded to O within 2.65, 2.35 and 2.5 Å, and to H within 2.45, 2.2 and 2.25, and H to O within 1.3.", "film's_making": "The film is modelled by 8 cubic, periodic and stoichiometric cells of 168 atoms, with no surface and no hydrogen of their own. A learned potential cooled each from a melt, at 10 K/ps from 1,900 to 700 K, at no pressure. r²SCAN relaxed the cells to zero pressure, though a cube keeps a shear stress of about 1 GPa, and aged them: it put a vacancy (neutral, and +2) or a proton at each O, or a hydride beside each metal atom, relaxed, undid that and relaxed again, and kept any form that was over 0.04 eV lower with no O–O or metal–metal bond. A wider search can still find lower ones. A sputtered or ALD film isn't made so, and its structure may differ.", "known_errors": "Against PySCF's r²SCAN with all electrons in 11 small molecules, the gradients at In, Ga and Zn were on average 10 to 12% too small with the usual potentials, and 2 to 4% with semicore ones, which free the next s and p shells. With either they were about 4% too small at O, and 3% too large at H. In four cells of amorphous InGaZnO₄, semicore potentials raised In's by 10%, Ga's by 9% and Zn's by 4%. No value here is corrected for that. In five defects' cells with the usual potentials, a cutoff of 600 eV or four k-points moved an element's in r²SCAN by under 1% on average. No larger cell was tried, and no second code has repeated a film.", "lab_check": "Against seven measured couplings of Zn, Ga and O in crystalline oxides and hydroxides, r²SCAN's median miss was 20%, which misses our bar of 15%, LAK's 20% and HSE06's 18%. r²SCAN's were 20 to 26% too small at three Ga, 43% at the one Zn, and up to 17% too large at three O. With semicore potentials, which we tried afterwards, its median miss was 18%. We found none at In or H, or in a film.", "series": "Quadrupole couplings: added H atoms in amorphous InGaZnO₄", "cell": {"name": "cell 4, site 92", "atoms_with_no_defect": "In24 Ga24 Zn24 O96", "side_Å": 12.96, "film's_density_g/cm³": 5.84}, "charge": "−1", "hydrogen_is": "a hydroxyl", "atoms_within_4_Å_of_the_defect_or_described_below,_by_their_numbers_in_this_cell,_xyz_in_Å": "H 168: 0.00 0.00 0.00; O 87: -0.63 0.20 0.71; Zn 51: -2.34 -0.18 -0.15; Ga 37: -0.29 2.24 0.92; O 88: 1.26 2.16 -0.11; Zn 64: -0.70 -1.77 1.91; O 105: -0.03 -1.72 -2.08; O 92: 0.86 -2.53 1.00; O 151: -1.71 2.37 -0.36; O 167: -1.93 -2.19 0.42; In 16: 2.63 -1.41 0.87; O 97: 0.61 1.89 2.51; In 9: 2.53 1.51 1.48; In 23: -0.38 -3.23 -0.70; O 139: -0.28 1.17 -3.10; O 121: -2.73 -0.33 -2.01; Ga 33: -1.09 2.47 -2.14; O 117: 2.42 0.40 -2.84; In 1: 2.10 2.43 -1.94; In 18: -1.23 -0.71 -3.51; O 115: -1.32 -0.91 3.45; Zn 48: -0.04 0.60 3.78; In 8: 1.82 -1.62 -2.95", "about_this_form": ["Its H is bonded as at charge +1, and metals nearby trap the two further electrons. Except in Ga-rich films with no In, such forms nearly always lie over their site's form at +1 in HSE06, even with the Fermi level at the conduction edge.", "The film doesn't go back once this defect is undone, so its changes include a lasting rearrangement."], "nuclei": [{"nucleus": "²H of atom 168", "is": "a hydroxyl's H", "neighbours_(and_how_many_O_each_metal_has)": "nearest O at 0.970 and 2.50 Å; its O has Zn at 1.96 Å (4 O), Ga at 2.08 Å (5 O), Zn at 2.31 Å (5 O)", "C_Q_MHz": {"r²SCAN": 0.292, "LAK": 0.292, "HSE06": 0.293}, "η": {"r²SCAN": 0.01, "LAK": 0.01, "HSE06": 0.01}}, {"nucleus": "¹⁷O of atom 87", "is": "a hydroxyl's O", "neighbours_(and_how_many_O_each_metal_has)": "Zn at 1.96 Å (4 O), Ga at 2.08 Å (5 O), Zn at 2.31 Å (5 O); H at 0.970 Å", "from_the_defect_Å": 0.97, "in_the_perfect_film": "In at 2.05 Å (5 O), In at 2.06 Å (5 O), In at 2.19 Å (6 O)", "moved_from_there_Å": 3.59, "in_the_perfect_film_in_r²SCAN": {"C_Q_MHz": 5.06, "η": 0.69}, "C_Q_MHz": {"r²SCAN": -6.75, "LAK": -7.14, "HSE06": -6.71}, "η": {"r²SCAN": 0.28, "LAK": 0.25, "HSE06": 0.29}}, {"nucleus": "¹¹⁵In of atom 16", "is": "a metal with a share of the trapped electrons", "neighbours": "O at 2.10, 2.24 and 2.30 Å; nearest metal In at 2.99 Å", "from_the_defect_Å": 3.11, "in_the_perfect_film": "O at 2.06, 2.09, 2.16, 2.17 and 2.25 Å; nearest metal Zn at 3.03 Å", "moved_from_there_Å": 0.86, "s_electrons_gained_in_r²SCAN": 0.21, "in_the_perfect_film_in_r²SCAN": {"C_Q_MHz": -172, "η": 0.67}, "C_Q_MHz": {"r²SCAN": -272, "LAK": -278, "HSE06": -287}, "η": {"r²SCAN": 0.44, "LAK": 0.45, "HSE06": 0.44}}, {"nucleus": "¹¹⁵In of atom 9", "is": "a metal with a share of the trapped electrons", "neighbours": "O at 2.10, 2.13, 2.15 and 2.20 Å; nearest metal Ga at 2.97 Å", "from_the_defect_Å": 3.29, "in_the_perfect_film": "O at 2.05, 2.08, 2.14, 2.14 and 2.21 Å; nearest metal Ga at 2.93 Å", "moved_from_there_Å": 0.16, "s_electrons_gained_in_r²SCAN": 0.05, "in_the_perfect_film_in_r²SCAN": {"C_Q_MHz": 228, "η": 0.45}, "C_Q_MHz": {"r²SCAN": 241, "LAK": 240, "HSE06": 249}, "η": {"r²SCAN": 0.31, "LAK": 0.25, "HSE06": 0.32}}], "other_atoms_within_4_Å": {"columns": "the atom (and its neighbours), its distance from the defect in Å, C_Q in MHz in the perfect film in r²SCAN, the same here in r²SCAN, LAK and HSE06, and η here in r²SCAN", "rows": ["Zn 51 (4 O) 2.36 17.1 -22.0 -22.1 -22.7 0.93", "Ga 37 (5 O, was 4 O) 2.44 -12.5 -22.7 -22.8 -23.7 0.43", "O 88 (In2Ga) 2.50 -3.70 4.37 3.95 4.65 0.69", "Zn 64 (5 O, was 4 O) 2.70 -31.2 -28.9 -29.3 -30.3 0.70", "O 105 (In3) 2.70 5.02 4.48 4.02 4.80 0.16", "O 92 (In3Zn) 2.86 2.39 -1.99 -1.84 -2.14 0.60", "O 151 (Ga2Zn) 2.94 6.09 3.07 2.98 3.15 0.90", "O 167 (In2Zn2) 2.95 1.88 -2.85 -2.65 -3.05 0.28", "O 97 (InGaZn) 3.20 4.48 4.45 4.17 4.60 0.34", "In 23 (6 O) 3.33 74 89 87 93 0.46", "O 139 (InGa2) 3.33 -4.30 4.83 4.46 5.07 0.83", "O 121 (InGaZn) 3.41 3.32 3.91 3.63 4.08 0.26", "Ga 33 (4 O) 3.45 -24.3 -17.9 -17.9 -18.6 0.85", "O 117 (In3Ga) 3.75 5.10 4.33 4.03 4.59 0.57", "In 1 (6 O) 3.76 -202 -261 -261 -274 0.78", "In 18 (6 O) 3.79 -152 -144 -142 -152 0.98", "O 115 (InZn3) 3.80 3.17 2.90 2.63 3.09 0.53", "Zn 48 (4 O) 3.82 18.5 19.4 19.8 19.9 0.32", "In 8 (5 O) 3.83 -126 119 117 128 0.97"]}, "run_times": ["r²SCAN ground state, with core levels and field gradients, in VASP, 2 runs (168 to 169 atoms): 658 to 1,881 s each on 16 vCPUs (AMD EPYC, Intel Xeon).", "LAK ground state, with core levels and field gradients, in VASP (169 atoms): 663 s on 16 vCPUs (Intel Xeon).", "HSE06 ground state, with core levels and field gradients, in VASP (169 atoms): 3,036 s on 16 vCPUs (AMD EPYC)."]}